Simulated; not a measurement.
{"formula": "V2WRh9", "space_group": "R-3m", "property": "plasma frequency and Fermi velocity", "method": {"name": "r²SCAN", "program": "The DFT code and BoltzTraP2 26.3.1", "known_error": "In our tests on 28 metals, its plasma frequencies missed the measured ones by 13% in the median and were mostly too high, most of all in the magnets Fe and FeSn, at 1.7 and 2.6 times the measured."}, "notes": ["BoltzTraP2 interpolated the bands from 396 irreducible k-points. The sums over the Fermi surface are at 300 K, without spin–orbit coupling. The plasma frequency is Drude's, unscreened. All electrons are taken to have one mean free path λ, which isn't calculated. Correlations that make electrons heavier are left out."], "structure": {"cell": {"a": 5.397, "c": 19.492}, "sites": [["V", "6c", 0, 0, 0.2181], ["W", "3a", 0, 0, 0], ["Rh", "9e", 0.5, 0, 0], ["Rh", "18h", 0.1665, 0.8335, 0.5552]], "relaxed_in": "r²SCAN", "starting_structure": "a calculated one, made by putting other elements into a structure from the Materials Project or the Crystallography Open Database and relaxing it with the learned potential PET-OMat"}, "values": {"plasma_frequency_eV": 4.33, "rms_fermi_velocity_1e5_m_per_s": 4.16, "resistivity_times_mean_free_path_1e-16_ohm_m2": 11.9, "lowest_plasma_frequency_eV": 3.64, "highest_plasma_frequency_eV": 4.63, "resistivity_times_mean_free_path_along_best_axis_1e-16_ohm_m2": 11.1, "resistivity_times_mean_free_path_along_worst_axis_1e-16_ohm_m2": 13.9}, "ground_state": {"method": "r²SCAN", "program": "dft", "energy_above_hull_meV_per_atom": 2, "magnetic_order": "none"}, "notes_on_the_results": {"notes": ["The plasma frequency is 4.63 eV in the ab plane and 3.64 along c, with a root mean square of 4.33. On their own k-mesh, these sums have 0.56 states per eV and atom at the Fermi level.", "The resistivity times λ is 11.1 × 10⁻¹⁶ Ω m² in the ab plane and 13.9 along c, with a harmonic mean of 11.9."]}, "run_times": {"this_property": ["r²SCAN single point with band energies (12 atoms, 320 k-points, bands at 58 k-points): 19 s on 4 vCPUs (AMD EPYC).", "r²SCAN single point with band energies, 4 runs (12 atoms, 320 k-points): from 11 s (bands at 165 k-points) to 23 s (bands at 396 k-points) on 16 vCPUs (AMD EPYC), summing to 73 s.", "BoltzTraP2, band interpolation and Boltzmann transport, 3 runs (12 atoms, 11 bands): from 7 s (58 irreducible k-points) to 10 s (396 irreducible k-points) on 4 vCPUs (AMD EPYC), summing to 24 s.", "Together these used 22 vCPU-minutes."]}}